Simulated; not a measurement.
{"formula": "Ti3TaC2N2", "space_group": "R-3m", "property": "Bader charges", "method": {"name": "r²SCAN, with Bader's analysis of the density", "program": "our DFT code", "known_error": "In our tests on over 100 crystals, our DFT code's and VASP's mean charges of an element differed by 0.01 e in the median, and by about 0.3 e at most, in perchlorates, where our DFT code's match a calculation with all the electrons."}, "notes": ["Sites are numbered by element in the order of the structure's list, and are given only where an element's atoms differ by 0.05 e or more.", "A Bader charge is not an oxidation state: in a salt it's usually smaller, and in an alloy it also counts how the atoms share the space.", "Our own script averages the atoms' charges, and gives any maximum of the density on a bond between two like atoms of a non-metal or metalloid to those atoms.", "Electrons between the atoms, as in an electride, count as an atom's unless the density has a maximum there.", "The values leave out spin–orbit coupling."], "values": {"mean_charges_e": {"Ti": 1.84, "Ta": 2.0, "C": -1.95, "N": -1.81}, "charges_of_unlike_sites_e": {"Ti1": 1.87, "Ti2": 1.82}, "mean_basin_volumes_Å3": {"Ti": 7.8, "Ta": 10.4, "C": 11.7, "N": 11.7}}, "structure": {"cell": {"a": 3.057, "c": 29.889}, "sites": [["Ti", "3a", 0, 0, 0], ["Ti", "6c", 0, 0, 0.2513], ["Ta", "3b", 0, 0, 0.5], ["C", "6c", 0, 0, 0.1227], ["N", "6c", 0, 0, 0.3734]], "relaxed_in": "r²SCAN", "starting_structure": "a calculated one, made by putting other elements into a structure from the Materials Project or the Crystallography Open Database and relaxing it with the learned potential PET-OMat"}, "ground_state": {"method": "r²SCAN", "program": "our DFT code", "energy_above_hull_meV_per_atom": 20, "magnetic_order": "none"}, "run_times": {"this_property": ["Our DFT code, r²SCAN single point with Bader charges (8 atoms, 1,024 k-points): 13 s on 4 vCPUs (AMD EPYC)."]}}